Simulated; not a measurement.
{"formula": "Ti3NbMn8", "space_group": "P3m1", "property": "magnetic moments under pressure", "method": {"name": "r²SCAN, from cells of slightly less and more volume with the shape and atoms relaxed, at 0 K", "program": "dft", "known_error": "In our tests of r²SCAN on three strongly magnetic metals, the net moment's fall with pressure was within 12% of the measured one in two of them, but three times too small in YFe₂, and in 29 crystals whose d ln m/d ln V was 1 or more, another meta-GGA found no magnetic order in half, and typically differed by a factor of two in the rest."}, "notes": ["r²SCAN can give V, Cr or Mn moments that are too large, or that the real metal lacks, and may then make it far too soft. In one test, on ten metals in which a third or more of the atoms were of those elements and had at least 1 μB, three bulk moduli were 24 to 43% below the measured ones, and the rest within 18%.", "The remaining notes are on the crystal's structure and ground state.", "A non-collinear magnetic order, of which none was calculated, may be lower.", "r²SCAN can give a metal moments that are too large, or that the real one lacks, and can choose the wrong order."], "caution": "The crystal's structure or ground state is in some doubt; see the notes after the results.", "structure": {"cell": {"a": 5.003, "c": 7.944}, "sites": [["Ti", "1a", 0, 0, 0], ["Ti", "1a", 0, 0, 0.3595], ["Ti", "1b", "1/3", "2/3", 0.4962], ["Nb", "1b", "1/3", "2/3", 0.8579], ["Mn", "1c", "2/3", "1/3", 0.4291], ["Mn", "1c", "2/3", "1/3", 0.9293], ["Mn", "3d", 0.4948, 0.5052, 0.1796], ["Mn", "3d", 0.8386, 0.1614, 0.6776]], "relaxed_in": "r²SCAN", "starting_structure": "a guess, made by putting other elements into another crystal's structure, and relaxing or resizing it with learned potentials"}, "values": {"log_moment_slope_with_log_volume": 1.87, "hydrostatic_bulk_modulus_GPa": 88.3}, "ground_state": {"method": "r²SCAN", "program": "dft", "energy_above_hull_meV_per_atom": 0, "magnetic_order": "antiferromagnetic"}, "notes_on_the_results": {"notes": ["With 2% less and more volume (steps of 0.02 in ln V), and the shape and atoms relaxed, in the same magnetic order, the pressure changes by +1.83 and −1.70 GPa, which is a bulk modulus of 88.3 GPa. Each 1% of volume changes a by 0.34% and c by 0.32%.", "The integral of the spin density's size, which is 2.27 μB per atom, changes by −3.87% when squeezed and by +3.62% when stretched, so d ln m/d ln V is 1.87.", "The remaining notes are on the crystal's structure and ground state.", "In its magnetic order, a distortion strains the crystal by up to 1.5% and shifts atoms by up to 0.10 Å, which is averaged out in the structure that is given."]}, "run_times": {"this_property": ["r²SCAN relaxation in a fixed cell, 7 runs (24 atoms, 240 k-points, spin-polarised): from 4.4 min (3 steps) to 9.1 min (4 steps) on 16 vCPUs (Intel Xeon), summing to 45 min."]}}